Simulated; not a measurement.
{"material": "amorphous SiO₂/largely crystalline HfO₂ with an oxide layer of 75% Dy and 25% Rb", "family": "dipole layers between amorphous silica and largely crystalline hafnia", "design": {"dopant": "Rb", "codopant": "Dy", "share": 75}, "added_cations_1e14_per_cm2": {"Dy": 5.44, "Rb": 1.81}, "method": "Learned potentials made this structure. NEP89 quenched the two films, and PET-MAD relaxed them, and then, with every mass set to 25 u, melted the middle of the stack at 5000 K, held it at 3200 K for 4.5 ps, cooled it to 1400 K in 9 ps and then to 100 K, and relaxed it. r²SCAN in our DFT code at 500 eV (PAW, Γ point, dipole correction) then relaxed it for up to 12 steps, towards 0.12 eV/Å. Atoms tagged 0 stayed where the potentials put them, and those tagged 2 moved as one body. The undoped stacks' and crystalline oxides' values were calculated beforehand in our DFT code, with the same PAW files. A threshold shift is the vacuum step of a blank, which is the same stack with a layer of HfO₂, less this stack's. The learned potential is poor for open 4f shells, so it melted Y in place of Dy, and only the DFT relaxation tells the two apart. There Dy is trivalent, with its 4f electrons held in the core, so their levels are left out of the gap.", "check_against_measurements": "This method missed its check: for six elements, differences between mean shifts were 0.32 V off, where 0.25 was allowed and predicting no change gives 0.44. That supports a large change's direction, and not its size. The other quantities are unchecked. Measured with Dy alone, in other stacks: about −0.25 V from a 1 nm cap, of which an unknown share reached the interface (Van Elshocht et al., Journal of Vacuum Science and Technology B 27, 209, 2009). No measured shift was compared for Rb.", "limits": "There is no silicon channel, gate metal or fixed charge, and the layer was put at the interface by hand. The potentials have no explicit long-range electrostatics. PET-MAD's energies favour large dipoles more than r²SCAN's do, so it probably exaggerates differences between layers. The slab's free faces can set its gap. The melt's height is fixed by an assumed volume for each oxide, which the added thickness mostly repeats.", "note": "This is one small glass. Its step scatters from glass to glass by 0.6 to 1.2 V, depending on the layer, so only the mean of many is a prediction. A state's shares are as our DFT code divides it among the atoms, and another division would give other shares.", "caution": "Some of these results are doubtful; see the notes after them.", "zero_of_the_shifts": "The blank only adds HfO₂ to HfO₂, which should shift nothing, yet its vacuum step lies 0.26 ± 0.05 V from that of the stack with no layer, for an unknown cause. So the zero of these shifts is unsure by about that much, and those from the blank were mostly more negative than the measured ones.", "threshold_shift_of_all_cells_V": {"mean": -0.789, "standard_error": 0.092, "cells": 127, "mean_from_the_stack_with_no_layer": -0.521}, "r2SCAN": {"vacuum_step_hafnia_less_silica_eV": -2.078, "slab_gap_eV": 4.025, "highest_filled_state_shares": {"O": 0.95, "Si": 0.05, "Hf": 0.0, "Dy": 0.01, "Rb": 0.0}, "lowest_empty_state_shares": {"O": 0.4, "Si": 0.0, "Hf": 0.6, "Dy": 0.0, "Rb": 0.0}, "threshold_shift_V": 1.023, "largest_force_left_eV_per_angstrom": 0.082, "dopants": {"Dy": {"effective_coordination_number": 5.24, "oxygen_bond_angstrom": 2.259, "share_of_its_oxygens_on_Si": 0.57, "share_of_its_oxygens_on_Hf": 0.43}, "Rb": {"effective_coordination_number": 7.04, "oxygen_bond_angstrom": 2.954, "share_of_its_oxygens_on_Si": 0.77, "share_of_its_oxygens_on_Hf": 0.38}}, "Si_O_Si_bridges": 42, "oxygens_on_one_Si": 13, "O_O_bonds": 0}, "structure_from_the_learned_potentials": {"cell_angstrom": [10.5, 10.5, 29.0], "elements": "O Si O O O Si Si Si Si O O Si O O Si O O Si O O O Si O O O O O Si Si Si O O O O O Si O Si O Si O O O Si Si O O O Si Si O O Si O Si O O O O O O Si O O Si O O O O O O Si Hf O O Hf O Hf O Hf O O Hf O Hf O O O O O Hf Hf Hf O O Hf O O O Hf O Hf O Hf O O O O Hf Hf Hf Hf O Hf O O O Hf O O O O O Hf O Hf O O O O Hf O O O O Hf O O O O O Hf O O Dy O Dy Dy O Rb Dy O Rb O O O O O Dy O O Dy", "tags": "000101101000011110101101111000110100010111000001100111101000011001010111222211211122221111112221221122221111221112222112212122111112211121222211111111111111111111", "positions_angstrom": [[9.705, 2.914, 5.172], [5.353, 4.503, 6.583], [2.316, 9.972, 5.697], [3.937, 3.649, 10.838], [0.91, 6.389, 7.513], [9.562, 9.564, 10.873], [5.554, 8.706, 10.872], [0.956, 6.766, 5.913], [2.833, 7.411, 11.341], [6.154, 0.969, 7.778], [7.594, 1.298, 5.61], [10.492, 2.656, 8.322], [0.578, 3.699, 7.227], [0.321, 9.63, 11.975], [3.591, 2.581, 12.083], [4.376, 7.55, 10.797], [1.966, 10.1, 10.206], [9.18, 1.547, 5.949], [5.361, 10.163, 10.004], [6.654, 5.392, 6.204], [1.374, 5.215, 14.626], [1.949, 10.21, 11.927], [1.204, 1.643, 8.7], [2.659, 1.236, 11.899], [8.421, 9.924, 11.92], [5.021, 2.141, 12.68], [8.438, 5.788, 10.344], [7.882, 5.614, 7.209], [3.874, 9.891, 6.233], [2.011, 6.292, 8.698], [1.816, 7.109, 10.075], [2.754, 3.564, 13.132], [5.508, 2.968, 6.066], [2.518, 6.149, 12.305], [10.183, 0.298, 5.599], [0.75, 9.684, 6.162], [4.953, 0.424, 5.531], [8.118, 7.211, 9.554], [9.308, 1.839, 7.547], [2.664, 5.152, 13.59], [9.931, 0.192, 9.797], [4.084, 5.559, 14.243], [0.666, 5.363, 5.09], [6.073, 1.426, 6.213], [3.725, 6.947, 6.396], [9.153, 5.271, 6.364], [5.13, 4.514, 8.204], [2.57, 4.682, 8.966], [8.354, 4.145, 9.872], [10.303, 4.247, 5.906], [4.221, 5.457, 5.938], [9.85, 3.508, 9.548], [0.923, 0.115, 9.11], [7.953, 0.805, 14.046], [3.942, 3.723, 9.177], [3.804, 10.355, 7.798], [7.542, 3.205, 10.868], [2.442, 7.147, 5.46], [4.506, 8.368, 6.159], [0.769, 9.697, 7.796], [0.193, 8.203, 5.696], [8.172, 1.397, 15.554], [6.761, 7.876, 10.151], [7.91, 7.113, 7.86], [4.909, 0.551, 8.747], [2.713, 8.782, 12.185], [7.689, 4.542, 8.43], [4.212, 2.075, 8.989], [3.37, 6.848, 7.992], [5.819, 9.348, 12.294], [9.334, 8.194, 10.027], [2.602, 9.96, 15.097], [0.953, 6.686, 23.471], [0.945, 2.684, 21.903], [0.953, 5.21, 22.087], [4.451, 1.432, 23.484], [8.825, 1.007, 19.072], [2.607, 10.452, 18.395], [2.703, 5.536, 23.903], [1.043, 2.555, 19.745], [6.258, 5.667, 16.377], [8.355, 8.767, 17.947], [6.201, 4.096, 22.377], [6.203, 0.284, 23.91], [0.95, 1.429, 23.483], [7.949, 10.463, 22.089], [6.15, 1.317, 19.823], [2.59, 3.895, 20.155], [2.656, 9.213, 20.156], [0.976, 6.106, 18.467], [6.252, 4.907, 18.225], [4.525, 2.374, 19.664], [7.952, 6.685, 23.474], [4.448, 7.933, 21.896], [0.951, 10.464, 22.082], [9.622, 5.093, 18.691], [2.7, 2.726, 23.858], [7.946, 2.686, 21.898], [2.784, 1.388, 19.935], [9.796, 10.208, 18.006], [6.204, 7.975, 23.851], [7.95, 1.434, 23.482], [4.452, 10.46, 22.094], [2.701, 4.094, 22.382], [9.742, 3.66, 20.241], [4.456, 3.821, 18.17], [1.655, 10.397, 13.81], [7.962, 3.745, 18.266], [6.201, 9.347, 22.379], [9.7, 9.35, 22.368], [5.383, 10.254, 16.679], [2.986, 5.32, 18.674], [9.401, 0.41, 16.114], [4.452, 6.68, 23.478], [2.695, 7.978, 23.848], [9.694, 2.73, 23.86], [7.947, 7.935, 21.889], [0.939, 7.686, 19.801], [2.769, 6.736, 20.079], [9.702, 5.541, 23.901], [4.45, 5.209, 22.088], [6.811, 1.149, 16.408], [9.702, 7.981, 23.838], [4.383, 8.037, 19.749], [4.448, 2.682, 21.898], [2.7, 9.346, 22.374], [0.907, 8.76, 18.042], [0.658, 3.601, 18.006], [9.689, 6.573, 20.111], [6.243, 8.737, 20.189], [8.113, 7.94, 19.788], [9.702, 0.286, 23.899], [6.202, 5.534, 23.902], [9.767, 9.132, 20.184], [4.265, 1.058, 17.899], [7.77, 2.431, 19.825], [2.697, 0.284, 23.902], [7.749, 6.312, 18.585], [7.951, 5.213, 22.086], [0.954, 7.935, 21.885], [6.198, 2.727, 23.853], [9.699, 4.098, 22.382], [6.152, 3.916, 20.214], [2.931, 6.018, 16.83], [1.017, 7.096, 16.247], [1.96, 0.132, 16.422], [4.492, 7.022, 15.76], [9.749, 9.853, 13.974], [9.674, 5.595, 16.639], [4.677, 2.992, 15.41], [6.724, 0.874, 12.154], [2.616, 8.323, 15.26], [6.017, 5.245, 12.041], [4.184, 10.447, 15.13], [0.812, 0.901, 18.641], [8.776, 2.878, 15.461], [4.16, 8.968, 17.926], [6.188, 8.525, 16.024], [7.956, 7.248, 16.386], [9.692, 8.096, 15.207], [4.888, 6.32, 18.844], [0.109, 3.806, 15.867]]}, "structure_after_r2SCAN": {"cell_angstrom": [10.5, 10.5, 29.0], "elements": "O Si O O O Si Si Si Si O O Si O O Si O O Si O O O Si O O O O O Si Si Si O O O O O Si O Si O Si O O O Si Si O O O Si Si O O Si O Si O O O O O O Si O O Si O O O O O O Si Hf O O Hf O Hf O Hf O O Hf O Hf O O O O O Hf Hf Hf O O Hf O O O Hf O Hf O Hf O O O O Hf Hf Hf Hf O Hf O O O Hf O O O O O Hf O Hf O O O O Hf O O O O Hf O O O O O Hf O O Dy O Dy Dy O Rb Dy O Rb O O O O O Dy O O Dy", "tags": "000101101000011110101101111000110100010111000001100111101000011001010111222211211122221111112221221122221111221112222112212122111112211121222211111111111111111111", "positions_angstrom": [[9.705, 2.914, 5.172], [5.353, 4.503, 6.583], [2.316, 9.972, 5.697], [3.996, 3.75, 10.803], [0.91, 6.389, 7.513], [9.56, 9.59, 10.839], [5.585, 8.762, 10.892], [0.956, 6.766, 5.913], [2.81, 7.549, 11.266], [6.154, 0.969, 7.778], [7.594, 1.298, 5.61], [10.492, 2.656, 8.322], [0.578, 3.699, 7.227], [0.337, 9.712, 11.904], [3.618, 2.705, 12.044], [4.367, 7.656, 10.772], [2.001, 10.153, 10.165], [9.18, 1.547, 5.949], [5.413, 10.206, 10.007], [6.654, 5.392, 6.204], [1.421, 5.481, 14.525], [1.967, 10.342, 11.864], [1.204, 1.643, 8.7], [2.7, 1.378, 11.76], [8.432, 10.04, 11.864], [5.047, 2.269, 12.64], [8.43, 5.78, 10.342], [7.882, 5.614, 7.209], [3.874, 9.891, 6.233], [2.011, 6.292, 8.698], [1.802, 7.221, 10.001], [2.802, 3.725, 13.089], [5.508, 2.968, 6.066], [2.455, 6.257, 12.168], [10.183, 0.298, 5.599], [0.75, 9.684, 6.162], [4.953, 0.424, 5.531], [8.113, 7.214, 9.556], [9.308, 1.839, 7.547], [2.681, 5.335, 13.476], [9.922, 0.191, 9.735], [4.101, 5.838, 14.058], [0.666, 5.363, 5.09], [6.073, 1.426, 6.213], [3.725, 6.947, 6.396], [9.153, 5.271, 6.364], [5.13, 4.514, 8.204], [2.554, 4.688, 8.963], [8.356, 4.142, 9.858], [10.303, 4.247, 5.906], [4.221, 5.457, 5.938], [9.851, 3.503, 9.557], [0.925, 0.121, 9.086], [7.971, 1.19, 13.805], [3.944, 3.741, 9.158], [3.804, 10.355, 7.798], [7.538, 3.17, 10.831], [2.442, 7.147, 5.46], [4.506, 8.368, 6.159], [0.769, 9.697, 7.796], [0.193, 8.203, 5.696], [8.166, 1.88, 15.268], [6.766, 7.88, 10.174], [7.91, 7.113, 7.86], [4.909, 0.551, 8.747], [2.711, 8.9, 12.164], [7.689, 4.542, 8.43], [4.211, 2.085, 8.997], [3.37, 6.848, 7.992], [5.854, 9.419, 12.302], [9.323, 8.19, 10.052], [2.593, 10.395, 14.943], [0.995, 7.241, 23.206], [0.986, 3.238, 21.638], [0.995, 5.764, 21.823], [4.493, 1.987, 23.219], [8.842, 1.557, 18.748], [2.661, 10.997, 18.178], [2.744, 6.09, 23.639], [1.078, 3.084, 19.499], [6.287, 6.178, 16.115], [8.391, 9.314, 17.684], [6.242, 4.65, 22.112], [6.245, 0.838, 23.645], [0.991, 1.984, 23.218], [7.991, 11.017, 21.824], [6.193, 1.858, 19.598], [2.621, 4.44, 19.895], [2.694, 9.759, 19.914], [1.03, 6.58, 18.236], [6.292, 5.447, 17.958], [4.574, 2.914, 19.404], [7.993, 7.24, 23.209], [4.489, 8.487, 21.631], [0.993, 11.019, 21.817], [9.648, 5.618, 18.452], [2.742, 3.28, 23.593], [7.988, 3.24, 21.633], [2.839, 1.947, 19.689], [9.853, 10.736, 17.729], [6.245, 8.53, 23.586], [7.992, 1.988, 23.217], [4.494, 11.015, 21.83], [2.743, 4.648, 22.117], [9.774, 4.201, 19.997], [4.504, 4.359, 17.913], [1.63, 10.714, 13.638], [7.999, 4.278, 18.003], [6.242, 9.902, 22.114], [9.742, 9.904, 22.103], [5.403, 10.717, 16.438], [3.071, 5.866, 18.44], [9.468, 1.004, 15.858], [4.493, 7.234, 23.214], [2.736, 8.533, 23.584], [9.735, 3.284, 23.595], [7.988, 8.49, 21.624], [0.979, 8.21, 19.543], [2.815, 7.291, 19.824], [9.744, 6.095, 23.637], [4.492, 5.764, 21.824], [6.84, 1.591, 16.155], [9.743, 8.535, 23.574], [4.434, 8.577, 19.5], [4.489, 3.236, 21.634], [2.741, 9.901, 22.109], [0.93, 9.236, 17.783], [0.623, 4.066, 17.76], [9.725, 7.123, 19.844], [6.288, 9.291, 19.932], [8.152, 8.499, 19.518], [9.744, 0.84, 23.634], [6.243, 6.088, 23.637], [9.803, 9.681, 19.922], [4.314, 1.587, 17.654], [7.815, 2.962, 19.559], [2.738, 0.838, 23.638], [7.78, 6.854, 18.333], [7.992, 5.767, 21.821], [0.995, 8.489, 21.62], [6.24, 3.281, 23.588], [9.741, 4.652, 22.118], [6.2, 4.456, 19.952], [3.035, 6.575, 16.617], [1.05, 7.512, 16.067], [1.946, 0.644, 16.222], [4.521, 7.483, 15.39], [9.76, 10.254, 13.803], [9.683, 6.072, 16.41], [4.786, 3.411, 15.252], [6.734, 1.06, 11.982], [2.625, 8.774, 15.121], [6.065, 5.308, 12.002], [4.164, 10.892, 14.926], [0.84, 1.368, 18.507], [8.631, 3.402, 15.11], [4.188, 9.513, 17.71], [6.187, 8.994, 15.8], [7.971, 7.758, 16.16], [9.741, 8.56, 15.064], [4.969, 6.85, 18.655], [0.002, 4.219, 15.658]]}, "notes_on_the_results": {"known_limit": "Where our DFT code holds a lanthanide's 4f shell in the core, it uses pslibrary's PAW files with an added f projector. That projector was set by agreement with VASP, so a repeat in VASP isn't wholly independent. "}, "run_times": ["melt and quench of 2 cells with the learned potential PET-MAD, 64 runs (162 atoms): 2,013 to 7,165 s each on 4 vCPUs (AMD EPYC, Intel Xeon).", "r²SCAN relaxation in our DFT code, 127 runs (162 atoms): 134 to 1,082 s each on 16 vCPUs (AMD EPYC, Intel Xeon).", "HSE06 single point in our DFT code, 4 runs (162 atoms): 441 to 840 s each on 16 vCPUs (AMD EPYC, Intel Xeon)."]}